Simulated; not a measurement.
{"formula": "BiRhO3", "space_group": "Pnma", "property": "point defect", "of": {"defect": "Bi vacancy"}, "method": {"name": "HSE06 supercell at one k-point, with the atoms held where r²SCAN left them after a search in PBEsol, and corrected for its size", "program": "VASP 6.6.1, with our DFT code for the band gap and the permittivities, and pydefect 0.10.1 for the correction"}, "notes": ["Charges from +1 to −3 were calculated, in a supercell of 80 atoms whose images lie 10.7 Å apart. There, at one mean-value k-point, away from Γ, VASP relaxed 33 defect structures with PBEsol, and then, with r²SCAN, the best at each charge that the defect held. A relaxation stops, often at its first step in the second functional, once it is predicted to gain under 4 meV more in the first or 8 meV in the second, and that gain is counted. One that runs out of steps may have up to 50 meV left. The size correction (after Kumagai and Oba) uses a static permittivity of 29 to over 200 by axis.", "At a charge of −1 or above, the vacancy's holes can bond the anions around it in many ways. So further starting structures brought those anions together, or moved one towards the empty site. The most promising new structures, if any, were also relaxed in r²SCAN, and count where it finds them clearly lower. A still lower one isn't ruled out. This method has missed carriers that trap themselves on low-spin Co in its oxides, so it may miss one on Rh here, and a level near a band edge may in truth be deeper.", "The remaining notes are on the crystal's structure and ground state.", "A real form can lie above another if it is made at high pressure or temperature. DFT can also misrank two forms, as r²SCAN puts rutile above anatase, and hcp Co above bcc."], "caution": "Some of these results are doubtful; see the notes after them.", "values": {"host_band_gap_eV": 1.71, "stable_charges": null, "transition_levels": [{"charges": "0/-1", "above_valence_band_eV": null, "below_conduction_band_eV": null}, {"charges": "-1/-2", "above_valence_band_eV": null, "below_conduction_band_eV": null}, {"charges": "-2/-3", "above_valence_band_eV": null, "below_conduction_band_eV": null}]}, "structure": {"cell": {"a": 5.853, "b": 7.756, "c": 5.361}, "sites": [["Bi", "4c", 0.0632, 0.25, 0.4846], ["Rh", "4a", 0, 0, 0], ["O", "4c", 0.4589, 0.25, 0.618], ["O", "8d", 0.1865, 0.5428, 0.6723]], "relaxed_in": "r²SCAN", "starting_structure": "a calculated one from the Materials Project"}, "ground_state": {"method": "r²SCAN", "program": "our DFT code", "energy_above_hull_meV_per_atom": 26, "magnetic_order": "none"}, "notes_on_the_results": {"notes": ["VASP then ran HSE06 on three of the defect's structures and on the perfect cell, with the atoms held. Those are the states that were stable in r²SCAN or might become so, and the hybrid hasn't tested any other charge. The valence-band top is the perfect cell's highest level, moved by r²SCAN's step from its k-point to the true top, and the gap of 1.7 eV is HSE06's by our DFT code. These values leave out spin–orbit coupling, which narrows the ground state's gap by 0.03 eV.", "A carrier is widely spread in the hybrid. In so small a cell its exchange with itself and the size correction then make its level too deep, so that isn't settled. In our tests such acceptors came out 0.15 to 0.35 eV deeper than measured.", "As the Fermi level rises through the gap, the defect's charge seems to go from 0 to −1, then −2, then −3. (0/−1) isn't settled: at a charge of 0, a further hole may well be held like the one before it, but this method can't show by how much. (−1/−2) isn't settled: at a charge of −1, a further hole may well be held like the one before it, but this method can't show by how much. (−2/−3) isn't settled, and came out 0.34 eV above the valence-band top and 1.38 eV below the conduction-band bottom. It isn't known whether the defect can turn positive.", "Counting from the valence-band top, the study from r²SCAN's energies, in the same gap, has (0/−1) not settled; (−1/−2) not settled; (−2/−3) at 0.08 eV. Not all of that study's levels are settled.", "At a charge of −3, its 6 nearest O (at first 2.22 to 2.59 Å away) move by up to 0.3 Å outwards. At a charge of −2, with one unpaired electron and 59% of the atoms' spin on one O and two Rh, its 6 nearest O (at first 2.22 to 2.59 Å away) move by up to 0.3 Å outwards.", "In HSE06 some of the charge is in a band at a charge of −1, so that state is left out.", "At a charge of −2 a carrier has a wide orbital, which in so small a cell gains up to 0.13 eV too much by exchange with itself, so it may be bound that much less.", "These further numbers aren't settled. A state at a charge of −1 isn't counted, since some of the charge is in a band. If it is counted, then by HSE06's own states, at −1, −2 and −3, (−1/−2) lies 0.00 eV above the valence-band top. The energy of so spread a hole depends on the cell. At its one k-point, the perfect crystal's highest filled level lies 0.12 eV below the valence-band top, and the hole gains up to 0.13 eV by exchange with itself.", "The remaining notes are on the crystal's structure and ground state.", "Another structure of this formula, one built by analogy with a form of CaRhO₃, in space group Cmcm, lies 25 meV per atom below the crystal.", "In our tests on compounds of Rh, Ir, Pd, Pt or Au with oxygen or a halogen, so narrow a gap in r²SCAN was typically 45 to 65% narrower than HSE06's, which may itself be too wide."], "on_the_method": {"known_error": "This sort of defect wasn't checked systematically, but donors' levels deeper than 0.1 eV were 0.3 eV from measured ones on average, and anion vacancies' 0.5 eV."}}, "run_times": {"this_property": ["Our DFT code, r²SCAN single point (20 atoms, 36 k-points): 10 s on 4 vCPUs (AMD EPYC).", "Our DFT code, HSE06 single point with band energies (20 atoms, 64 k-points, bands at 4 k-points): 2.7 min on 16 vCPUs (AMD EPYC).", "Our DFT code, r²SCAN single point with band energies (20 atoms, 90 k-points, bands at 4 k-points): 15 s on 4 vCPUs (AMD EPYC).", "Our DFT code, r²SCAN DFPT Γ-point phonons, permittivity and Born charges with their ground state (20 atoms, 96 k-points, further k-points of its own for the field's response): 1.7 min on 16 vCPUs (AMD EPYC).", "Our DFT code, r²SCAN DFPT Γ-point phonons with their ground state (20 atoms, 392 k-points): 3.8 min on 16 vCPUs (AMD EPYC).", "pydefect, finite-size charge corrections, 38 runs: 2 to 4 s each on 4 vCPUs (AMD EPYC), summing to 1.9 min.", "Its runs, timed or not, include those on the perfect crystal, and the semilocal search for the defect's structures."]}}